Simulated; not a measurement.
{"formula": "SrYAgTe3", "space_group": "Pnma", "property": "lattice thermal conductivity", "of": {"temperature_K": 300}, "method": {"name": "the phonons' Boltzmann equation with three-phonon, four-phonon and isotope scattering, and wave-like tunnelling between branches, on forces from r²SCAN+rVV10", "program": "The DFT code, phono3py 4.13 and FourPhonon 1.3, with our own scripts for the force constants", "known_error": "In our test of r²SCAN near 300 K on 44 crystals that are bonded in three dimensions, it lay typically 13% above single crystals' measured values and 50% above polycrystals', and one in ten was off by a factor of 2."}, "notes": ["The crystal is taken as perfectly ordered, and any mixing of its elements on one kind of site, as in a solid solution, would usually lower the conductivity, and greatly if their masses differ widely.", "The conductivity is a mean over directions, for the perfect lattice as it is at 0 K, whether or not that survives to this temperature.", "The force constants were fitted to the forces in 58 randomly displaced supercells, with Born charges found by perturbation theory with r²SCAN.", "The strongest bonds set the cubic forces' share, which says little of a loosely held atom.", "The carriers' medians are weighted by the heat that each mode carries, and that of the free path needn't be the product of the other two. These medians follow whichever modes still carry the heat, so more scattering can raise them.", "The carriers' speed along a direction is only its part that way, and the figures that name no direction are of the mean.", "Branches are counted from the lowest at each wavevector.", "The phonons' mesh has 325 wavevectors, and a listed mode's share of the heat is that of all its equivalent wavevectors together. The modes nearest Γ also stand for the longer waves that the mesh misses, so their shares, and those of the lowest frequencies, depend on the mesh.", "Tunnelling between branches is in the conductivity, and is left out of the shares of the heat and of the medians.", "An element's sites are numbered in the order in which the structure lists them.", "Wavevectors q are in the reciprocal axes of the conventional cell.", "The values leave out spin–orbit coupling.", "The remaining notes are on the crystal's structure and ground state.", "r²SCAN+rVV10 puts Cu's and Ag's filled d levels too high, so such a compound's gap is typically 0.6 to 1.1 eV too narrow, and can close.", "With spin–orbit coupling a gap in r²SCAN+rVV10 is usually too narrow, so it needn't be nearer the real one than the gap without."], "caution": "The crystal's structure or ground state is in some doubt; see the notes after the results.", "structure": {"cell": {"a": 14.621, "b": 4.392, "c": 11.608}, "sites": [["Ag", "4c", 0.0061, 0.25, 0.0845], ["Sr", "4c", 0.2776, 0.25, 0.548], ["Y", "4c", 0.4866, 0.25, 0.8286], ["Te", "4c", 0.117, 0.25, 0.8758], ["Te", "4c", 0.1478, 0.25, 0.252], ["Te", "4c", 0.3914, 0.25, 0.0651]], "relaxed_in": "r²SCAN+rVV10", "starting_structure": "a calculated one from the Open Quantum Materials Database"}, "values": {"conductivity_W_per_m_K": 1.1, "conductivity_by_axis_W_per_m_K": {"a": 0.75, "b": 1.8, "c": 0.84}, "isotopically_pure_conductivity_W_per_m_K": 1.1, "conductivity_in_100_nm_grains_W_per_m_K": 0.85, "conductivity_by_axis_within_one_100_nm_grain_W_per_m_K": {"a": 0.53, "b": 1.4, "c": 0.61}, "frequency_below_which_heat_is_carried_in_100_nm_grains_cm-1": {"50%": 31, "90%": 101}, "percent_of_heat_by_the_lowest_three_branches_in_100_nm_grains": 44, "lattice_thermal_diffusivity_mm2_per_s": 0.85, "isochoric_heat_capacity_MJ_per_m3_K": 1.3, "heat_carriers": {"median_free_path_nm": 25, "median_speed_km_per_s": 1.6, "median_lifetime_ps": 14, "percent_of_heat_capacity_that_carries_half_the_heat": 0.78}, "heat_carriers_along_the_best_direction": {"median_speed_km_per_s": 1.2, "median_lifetime_ps": 9.7, "percent_of_heat_capacity_that_carries_half_the_heat": 1.0}, "heat_carriers_along_the_worst_direction": {"median_speed_km_per_s": 1.4, "median_lifetime_ps": 24, "percent_of_heat_capacity_that_carries_half_the_heat": 0.17}, "frequency_below_which_heat_is_carried_cm-1": {"50%": 26, "90%": 95}, "percent_of_heat_by_frequency_cm-1": {"0 to 20": 34, "20 to 40": 39, "40 to 60": 9, "60 to 80": 4, "80 to 100": 6, "100 to 120": 2, "120 to 140": 1, "over 140": 4}, "percent_of_heat_by_branch": {"1": 18, "2": 17, "3": 13, "4": 20, "5": 4, "6": 3, "7 to 72": 26}, "modes_that_carry_the_most_heat": [{"branch": 4, "at": "q = (1/5, 0, 0)", "equivalent_wavevectors": 2, "frequency_cm-1": 14, "speed_km_per_s": 3.0, "lifetime_ps": 100, "percent_of_heat": 4.7}, {"branch": 4, "at": "q = (0, 1/13, 0)", "equivalent_wavevectors": 2, "frequency_cm-1": 21, "speed_km_per_s": 3.5, "lifetime_ps": 45, "percent_of_heat": 4.1}, {"branch": 3, "at": "q = (0, 0, 1/5)", "equivalent_wavevectors": 2, "frequency_cm-1": 18, "speed_km_per_s": 2.9, "lifetime_ps": 50, "percent_of_heat": 3.2}, {"branch": 2, "at": "q = (0, 1/13, 1/5)", "equivalent_wavevectors": 4, "frequency_cm-1": 16, "speed_km_per_s": 1.8, "lifetime_ps": 59, "percent_of_heat": 2.4}, {"branch": 2, "at": "q = (1/5, 1/13, 0)", "equivalent_wavevectors": 4, "frequency_cm-1": 14, "speed_km_per_s": 1.9, "lifetime_ps": 56, "percent_of_heat": 2.3}, {"branch": 4, "at": "q = (0, 1/13, 1/5)", "equivalent_wavevectors": 4, "frequency_cm-1": 27, "speed_km_per_s": 3.0, "lifetime_ps": 19, "percent_of_heat": 2.1}, {"branch": 1, "at": "q = (1/5, 1/13, 1/5)", "equivalent_wavevectors": 8, "frequency_cm-1": 16, "speed_km_per_s": 1.6, "lifetime_ps": 34, "percent_of_heat": 1.9}, {"branch": 2, "at": "q = (1/5, 1/13, 1/5)", "equivalent_wavevectors": 8, "frequency_cm-1": 18, "speed_km_per_s": 1.8, "lifetime_ps": 28, "percent_of_heat": 1.9}], "heat_capacity_weighted_anharmonic_linewidth_percent_of_frequency": 3.6, "cubic_forces_at_classical_thermal_displacements_percent_of_harmonic": 22, "four_phonon_percent_of_heat_carrying_phonons_scattering": 10, "tunnelling_percent_of_conductivity": 15}, "ground_state": {"method": "r²SCAN+rVV10", "program": "dft", "energy_above_hull_meV_per_atom": 0, "magnetic_order": "none"}, "notes_on_the_results": {"notes": ["The conductivity would be 12% higher without four-phonon scattering, and 1% lower in the relaxation-time approximation.", "Our own correction for the longest sound waves, which phono3py's mesh samples poorly, gives 12% of the conductivity.", "The grains' walls are taken to scatter every phonon. The conductivity in grains includes 0.17 W/(m K) of tunnelling, which was calculated again with the walls' scattering added to the modes' widths. The values by axis within one grain include tunnelling.", "Tunnelling isn't calculated again for the mean values without four-phonon scattering and with one isotope of each element, but is held at 0.17 W/(m K).", "By the fitted force constants, the lowest optical mode at Γ is 10 cm⁻¹, moving the atoms mostly along c, with 57% of its kinetic energy on Te (21% on Te1 and 19% on Te2), 15% on Ag, 14% on Sr and 14% on Y; and the lowest mode of the waves that double the cell, at q = (1/2, 0, 0), is 9 cm⁻¹, moving the atoms mostly along c, with 57% of its kinetic energy on Te (20% on Te1 and 19% on Te2), 16% on Ag, 14% on Y and 14% on Sr. Under 40 cm⁻¹ the fit can be off by tens of cm⁻¹, and can hide a weak instability. A mode can be low because its atoms are heavy, so these shares needn't show which atom is held most loosely.", "A separate calculation of its harmonic spectrum, by frozen waves, found no imaginary mode at its own wavevectors.", "The remaining notes are on the crystal's structure and ground state.", "The ground state's band edges weren't searched for again with spin–orbit coupling, so its gap with that may be too wide."]}, "run_times": {"this_property": ["Drawing of randomly displaced supercells: 1 s on 4 vCPUs (AMD EPYC).", "r²SCAN+rVV10 single point, 62 runs: from 26 s (96 atoms, 2 k-points) to 4.9 min (120 atoms, 2×2×2 k-mesh) on 16 vCPUs, summing to 78 min.", "r²SCAN DFPT permittivity and Born charges with their ground state (24 atoms, 40 k-points, further k-points of its own for the field's response): 8.5 min on 16 vCPUs (Intel Xeon).", "phono3py and FourPhonon, phonon Boltzmann transport with three-phonon scattering and randomly sampled four-phonon processes, after a fit of force constants to given forces (24 atoms, 325 three-phonon q-points): 5.3 min on 16 vCPUs (AMD EPYC).", "Together these used 24 vCPU-hours."]}}